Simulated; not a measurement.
{"material": "amorphous Si₇₉Mg₁₁Ti₁₀ oxide", "family": "silicate, aluminate and oxynitride glasses", "design": {"Al": 0, "Mg": 11, "Sr": 0, "La": 0, "Y": 0, "Sc": 0, "Ta": 0, "Ti": 10, "nitrogen": 0}, "nominal_atomic_percent": {"Si": 27.34, "Mg": 3.81, "Ti": 3.46, "O": 65.4}, "method": "A learned potential (a NEP fitted to r²SCAN) cooled 16 melts of about 399 atoms from 3994 K at 7 K/ps in LAMMPS. Anions were kept from pairing in the melts, and any percentage of N in the name is of the anions. The densities and neighbours are the potential's, at 300 K, over the 16 that stayed amorphous. The mean coordination counts the anions around a cation, which lie within 2.7 Å of Mg, 2.1 Å of Si and 2.55 Å of Ti. The neighbours are counted in the same way. The rest are means over small cells, which the potential quenched faster. r²SCAN in the DFT code relaxed the atoms without spin, in a cell whose volume the potential had set, and HSE06 was run on the result. A gap lies between a cell's highest filled and lowest empty levels at Γ, so tail and defect states count. The formation energy is from the elements' crystals and O₂ and N₂ molecules, with no correction. The quench is many orders of magnitude faster than any real melt's, and the glass has no hydrogen or pores, so a deposited film may be denser or lighter. This composition may crystallise or unmix when it is really melted.", "check_against_measurements": {"summary": "This method's density was compared with 56 measurements on bulk silicate, aluminate and oxynitride glasses, of which 23 were new after the potential's last refit. It was 4% low on average and 11% low at worst, in the only glass with Ta, and a change between two glasses was off by 3.7% (root mean square). Only one glass had Ti, and every one with nitrogen also had Mg, Sr, Sc, Y or La. The number density is the same quantity over the known mean mass, so it has the same errors. No deposited film was compared, and nor was any gap, formation energy or coordination number.", "properties": {"density": {"bar": "met", "least_change_taken_as_resolved": "8%"}, "number density": {"bar": "met", "least_change_taken_as_resolved": "8%"}}}, "density_g_per_cm3": {"mean": 2.317, "standard_error": 0.012}, "atoms_per_nm3": {"mean": 67.337, "standard_error": 0.333}, "mean_coordination": {"mean": 4.107, "standard_error": 0.009}, "formation_energy_ev_per_atom": {"mean": -2.929, "standard_error": 0.006}, "r2scan_gap_ev": {"mean": 3.089, "standard_error": 0.127}, "hse06_gap_ev": {"mean": 4.431, "standard_error": 0.141}, "each_glass_density_g_per_cm3": [2.286, 2.25, 2.32, 2.276, 2.372, 2.248, 2.278, 2.314, 2.304, 2.374, 2.344, 2.406, 2.369, 2.3, 2.341, 2.289], "neighbours": {"Mg": {"O": {"number": 4.543, "distance_angstrom": 2.081}}, "Si": {"O": {"number": 4.003, "distance_angstrom": 1.626}}, "Ti": {"O": {"number": 4.452, "distance_angstrom": 1.881}}}, "small_cells": {"asked": 6, "relaxed": 6, "with_hse06": 6, "whose_relaxation_ended_early": 0, "with_crystalline_order": 0}, "run_times": ["a learned potential's quench at 7 K/ps in LAMMPS, 4 melts to a run, 4 runs (399 atoms): 4,146 to 4,290 s each on 4 vCPUs (AMD EPYC).", "a learned potential's quench of 6 small cells in LAMMPS (81 atoms): 282 s on 4 vCPUs (AMD EPYC).", "r²SCAN relaxation, 6 runs (78 to 81 atoms): 27 to 182 s each on 16 vCPUs (AMD EPYC, Intel Xeon).", "r²SCAN single point, 6 runs (78 to 81 atoms): 6 to 9 s each on 16 vCPUs (AMD EPYC, Intel Xeon).", "HSE06 single point, 6 runs (78 to 81 atoms): 14 to 37 s each on 16 vCPUs (AMD EPYC, Intel Xeon)."]}